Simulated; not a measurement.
{"formula": "Tl5FeBr8", "space_group": "I-4", "property": "altermagnetism and spin splitting", "method": {"name": "r²SCAN+U+rVV10 (U = 2.5 eV on Fe)", "program": "dft", "known_error": "Its classing of a given order agreed with a second analysis for all 137 antiferromagnets in our tests, so it is as sure as the calculated order and structure."}, "notes": ["The values leave out spin–orbit coupling.", "The remaining notes are on the crystal's structure and ground state.", "In our tests on five chlorides and bromides, the gap in r²SCAN with a U was up to 1.5 eV too narrow.", "r²SCAN+U+rVV10 can choose the wrong magnetic order, or give one to a crystal that really has none."], "values": {"is_altermagnet": false, "largest_spin_moment_within_a_sphere_μB": 3.89}, "structure": {"cell": {"a": 11.368, "c": 8.699}, "sites": [["Tl", "2a", 0, 0, 0], ["Tl", "8g", 0.2296, 0.2509, 0.8708], ["Fe", "2c", 0, 0.5, 0.25], ["Br", "8g", 0.0283, 0.6783, 0.3865], ["Br", "8g", 0.0403, 0.7477, 0.8586]], "relaxed_in": "r²SCAN+U+rVV10 (U = 2.5 eV on Fe)", "starting_structure": "a calculated one from the Alexandria database"}, "ground_state": {"method": "r²SCAN+U+rVV10", "program": "dft", "energy_above_hull_meV_per_atom": 141, "magnetic_order": "antiferromagnetic"}, "notes_on_the_results": {"notes": ["In the calculated order, spins are parallel out to 8.70 Å, and opposed in all of the Fe–Fe pairs at 9.14 Å and in none at 11.37 Å. The real crystal's pattern can be another.", "It isn't an altermagnet, since a translation takes one spin's atoms to the other's, which makes the two spins' bands the same at every k-point. None of the orders that were searched is one."]}}